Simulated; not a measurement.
{"formula": "C12H12N4S2", "space_group": "P-1", "property": "Bader charges", "method": {"name": "r²SCAN+rVV10, with Bader's analysis of the density", "program": "our DFT code", "known_error": "In our tests on over 100 crystals, our DFT code's and VASP's mean charges of an element differed by 0.01 e in the median, and by about 0.3 e at most, in perchlorates, where our DFT code's match a calculation with all the electrons."}, "notes": ["Sites are numbered by element in the order of the structure's list, and are given only where an element's atoms differ by 0.05 e or more.", "A Bader charge is not an oxidation state: in a salt it's usually smaller, and in an alloy it also counts how the atoms share the space.", "Our own script averages the atoms' charges, and gives any maximum of the density on a bond between two like atoms of a non-metal or metalloid to those atoms.", "The remaining notes are on the crystal's structure and ground state.", "In a crystal of molecules, the gap in r²SCAN+rVV10 was typically 35 to 45% narrower than by G₀W₀ in our tests."], "values": {"mean_charges_e": {"C": 0.23, "H": 0.21, "N": -1.32, "S": -0.01}, "charges_of_unlike_sites_e": {"C1": 0.0, "C2": 0.33, "C3": 0.0, "C4": 0.32, "C5": -0.04, "C6": -0.03, "C7": -0.03, "C8": -0.04, "C9": 0.56, "C10": 0.55, "C11": 0.55, "C12": 0.54, "H1": 0.07, "H2": 0.46, "H3": 0.06, "H4": 0.46, "H5": 0.07, "H6": 0.08, "H7": 0.53, "H8": 0.53, "H9": 0.07, "H10": 0.08, "H11": 0.07, "H12": 0.08}, "mean_basin_volumes_Å3": {"C": 9.9, "H": 5.0, "N": 15.8, "S": 30.4}}, "structure": {"cell": {"a": 7.375, "b": 7.651, "c": 11.605, "alpha": 109.49, "beta": 93.87, "gamma": 97.07}, "sites": [["C", "2i", 0.0933, 0.0548, 0.0118], ["C", "2i", 0.0955, 0.5598, 0.0165], ["C", "2i", 0.0964, 0.0469, 0.5101], ["C", "2i", 0.0983, 0.5531, 0.5154], ["C", "2i", 0.1551, 0.2022, 0.1224], ["C", "2i", 0.1793, 0.095, 0.4177], ["C", "2i", 0.2054, 0.0932, 0.6226], ["C", "2i", 0.2171, 0.016, 0.9239], ["C", "2i", 0.3311, 0.3016, 0.1391], ["C", "2i", 0.3612, 0.1805, 0.4397], ["C", "2i", 0.3858, 0.1801, 0.6366], ["C", "2i", 0.3894, 0.1238, 0.9482], ["H", "2i", 0.068, 0.2439, 0.1954], ["H", "2i", 0.0828, 0.5661, 0.3458], ["H", "2i", 0.1054, 0.065, 0.3279], ["H", "2i", 0.1386, 0.4367, 0.8426], ["H", "2i", 0.1522, 0.0643, 0.7], ["H", "2i", 0.1829, 0.9017, 0.8368], ["H", "2i", 0.3006, 0.6691, 0.4368], ["H", "2i", 0.3288, 0.6057, 0.9347], ["H", "2i", 0.3809, 0.4161, 0.2246], ["H", "2i", 0.4285, 0.217, 0.3686], ["H", "2i", 0.4723, 0.2171, 0.7234], ["H", "2i", 0.4879, 0.0952, 0.8812], ["N", "2i", 0.1667, 0.5984, 0.4259], ["N", "2i", 0.1972, 0.5311, 0.9256], ["N", "2i", 0.4472, 0.2655, 0.0537], ["N", "2i", 0.4646, 0.2227, 0.5471], ["S", "2i", 0.1622, 0.7145, 0.1587], ["S", "2i", 0.2132, 0.606, 0.6552]], "relaxed_in": "r²SCAN+rVV10", "starting_structure": "a measured one from the Crystallography Open Database"}, "ground_state": {"method": "r²SCAN+rVV10", "program": "our DFT code", "energy_above_hull_meV_per_atom": 189, "magnetic_order": "none"}, "notes_on_the_results": {"notes": ["The remaining notes are on the crystal's structure and ground state.", "Its volume ends 7% smaller than in the measured structure from which it began. The calculation leaves out thermal and zero-point expansion."]}, "run_times": {"this_property": ["Our DFT code, r²SCAN+rVV10 single point with Bader charges (60 atoms, 75 k-points): 46 s on 16 vCPUs (Intel Xeon)."]}}